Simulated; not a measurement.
{"property": "core-level binding energies and their shifts (XPS)", "surface": "bare NiSi(010), in the setting Pnma, whose b is the shortest axis", "species": "SnCl4 (tin tetrachloride), adsorbed whole. 2 of its Cl are each bonded to 1 Si of the surface; 1 of its Cl is bonded to 1 Ni of the surface; its Sn is bonded to 1 Si of the surface.", "structure_from": "r²SCAN+rVV10 in our DFT code relaxed it, after a search with a learned potential. It's the lowest structure found in which the adsorbate stays whole, but the search also met a lower product of a reaction. In that functional it lies at -3.70 eV from the clean slab and the free adsorbate.", "series": ["Core levels after adsorption of the compounds MCl4 on bare NiSi(010), in the setting Pnma, whose b is the shortest axis, changing the central atom M", "Core levels after adsorption of SnCl4 on bare silicides and aluminides, changing the compound"], "slab": "The slab was cut from the bulk crystal, with 5 atomic layers. The lowest 2 are held at the bulk's places. Here its cell has 40 Ni, 40 Si, Sn and 4 Cl in all, on 1.13 nm², which makes 0.89 of the added species per nm². This five-layer slab takes a (1×2) distortion of up to 0.5 Å, which is calculated and not a measured one, and an adsorbate can change it. The clean face is metastable, as a rearranged form of a slab of 80 atoms lies about 0.1 eV lower in r²SCAN+rVV10.", "definition": "A binding energy is the energy that takes one electron out of that atom's core shell, with the other electrons relaxed and the nuclei held, as in the main line of an X-ray photoelectron spectrum (XPS). It counts from the Fermi level. For a shift from a gas, the clean face's work function is added. A shift is this line less the other, so that a positive one is a higher binding energy. Its initial-state part is the change in the depth of the shell's Kohn–Sham level without a hole, and its final-state part is the rest, which is negative where the hole is better screened. Satellites, multiplets and vibrations are left out.", "method": "Plane-wave PAW DFT in VASP 6.6.1, in r²SCAN, RPBE and PBEsol, all on that one structure, with a cutoff of 450 eV, real-space projectors, Gaussian smearing of 0.15 eV, a shifted 3×3 mesh, and the Coulomb kernel cut off across the vacuum. The PAW files are Ni, Si_GW, Sn_d and Cl_GW. Each energy is the difference of two self-consistent total energies, with and without the hole (ΔSCF). The hole is spherical and has no spin, and the rest of the core is frozen. The runs have no spin. The electron goes to the Fermi level. Our own classical correction, for a charge and its mirror image with the calculated dipole, takes out the repulsion of the hole's periodic images. Charges are Bader's, from critic2, and count the hole's own. They're only a rough guide to a shift, since a hole makes its atom's basin swell, and the border between two atoms of one element moves easily. So a species' gain of Bader electrons overstates what the hole draws from the slab, most of all where its atom is bonded to the surface. A bond here is a distance within about 0.4 Å of the sum of two covalent radii.", "scale": "The calculation gives only differences, so each functional is made to match one measured line of each element, which no shift depends on: Sn 3d5/2 at 484.9 eV from the Fermi level in white tin (as given by the X-Ray Data Booklet); Cl 2p3/2 at 207.39 eV in HCl gas (as given by Beach, 1985); Ni 2p3/2 at 852.8 eV from the Fermi level in NiAl (as given by Hsu et al., 1988); Si 2p3/2 at 107.1 eV in SiH4 gas (our estimate from the 107.3 eV that Ozaki et al., 2016 give for Si 2p, which we take for the doublet's centre).", "known_errors": "Our lab check was on faces of metals, clean and with atoms or small molecules. r²SCAN missed 19 measured shifts of the substrate's own top atoms by 0.07 eV on average, or 20% of their mean size (RPBE by 0.06 eV and PBEsol by 0.06 eV), and by 0.1 at most, and had the right sign in 15 of the 15 of 0.2 eV or more. It missed 34 binding energies by 0.20 eV on average, or 0.05% (RPBE by 0.26 eV and PBEsol by 0.27 eV), and by 0.7 at most. In a change of those from one species or surface to another it missed by 0.29 eV, or 23% of the changes' mean size. That met our own marks. It had no case like this one, with such a species on this sort of substrate, so these values' errors may be larger. The scale of Sn and Ni is set in a metallic crystal, and carries over to other materials less well. On such scales r²SCAN's binding energies of gases were off from measurements by -0.1 to +0.1 eV for Sn, -1.2 to -0.3 eV for Ti, -1.1 to -0.3 eV for Cr, +0.3 to +0.4 eV for Fe and +0.2 to +0.9 eV for Co (at most 0.3%), and no other element was tested. A distance between such a line and another element's has that error too, and shifts between like compounds should be surer. On the molecules by which we chose the PAW files, r²SCAN's shifts differed on average from those of all-electron PySCF, whose whole core relaxes, by 0.03 eV for Sn (1%; 5 molecules; 0.17 eV in the final-state part alone), 0.09 eV for Cl (3%; 7 molecules; 0.03 eV in the final-state part alone), 0.08 eV for Ni (8%; 3 molecules; 0.23 eV in the final-state part alone) and 0.18 eV for Si (7%; 6 molecules; 0.11 eV in the final-state part alone). In tests on Al, Cu or Ru, a line moved by 0.02 eV on average and 0.07 at most with the holes twice as far apart, at the same coverage (6 holes, in PBEsol); by 0.01 eV on average and 0.02 at most with a finer k-mesh (6 holes, in PBEsol); by 0.04 eV on average and 0.14 at most with a cutoff of 600 eV and exact projectors (6 holes, in r²SCAN). At the top of a tall species the holes' distance moved one by 0.11 eV. No thicker slab of a metal was tested. No shift of a surface species from a free molecule was checked against measurements, and such a one also has the error of the face's vacuum level. The lines are for this coverage, and include the field of the species in the other cells. In three PBEsol tests outside metals, a quarter of the coverage moved a line by 0.14 to 0.37 eV, or 14 to 27% of the species' change to the vacuum level. A line also depends on its structure: bonds 0.02 Å shorter moved one molecule's Hf 4f by 0.22 eV.", "doubts_on_the_structure": ["It counts as whole, but has 2 Sn–Cl bonds stretched by over 18%, and so has gone part of the way to a reaction."], "substrate": {"about": "Its own lines are of a hole in a supercell of 96 atoms of the bulk crystal, at the slab's calculated lattice. The scales' crystals have lattices of their own, so even a pure metal's line can differ a little from the one that sets its scale.", "binding_energy_eV": {"Ni 2p3/2": {"r²SCAN": 853.74, "RPBE": 853.68, "PBEsol": 853.66}, "Si 2p3/2": {"r²SCAN": 99.57, "RPBE": 99.68, "PBEsol": 99.77}}, "clean_face's_work_function_eV": {"r²SCAN": 4.72, "RPBE": 4.54, "PBEsol": 4.73}, "work_function_with_the_species_in_r²SCAN_eV": 5.19}, "lines": [{"line": "Sn 3d5/2", "atom": "Sn1", "which_is": "Sn in SnCl4, bonded to 4 Cl, and to Si of the surface", "atoms_like_it_with_itself": 1, "bond_lengths_ang": {"Cl": [2.35, 2.47, 2.79, 2.8], "surface Si": [2.74]}, "height_over_the_clean_face's_outermost_heavy_atom_ang": 2.3, "binding_energy_eV": {"r²SCAN": 486.53, "RPBE": 486.33, "PBEsol": 486.27}, "shifts": [{"from": "free SnCl4's Sn bonded to 4 Cl", "eV": {"r²SCAN": -3.75, "RPBE": -3.81, "PBEsol": -3.71}, "initial-state_part_in_r²SCAN_eV": -0.94, "final-state_part_in_r²SCAN_eV": -2.81}], "in_r²SCAN": {"bader_charge_without_and_with_the_hole_e": [1.3, 1.4], "species'_gain_of_bader_electrons_with_the_hole": 0.79, "correction_for_the_hole's_images_already_included_eV": 0.0}}, {"line": "Cl 2p3/2", "atom": "Cl2", "which_is": "Cl in SnCl4, bonded to Sn, and to Si of the surface", "atoms_like_it_with_itself": 2, "bond_lengths_ang": {"Sn": [2.8], "surface Si": [2.2]}, "height_over_the_clean_face's_outermost_heavy_atom_ang": 2.1, "binding_energy_eV": {"r²SCAN": 199.04, "RPBE": 199.0, "PBEsol": 199.02}, "shifts": [{"from": "free SnCl4's Cl bonded to Sn", "eV": {"r²SCAN": -2.51, "RPBE": -2.62, "PBEsol": -2.52}, "initial-state_part_in_r²SCAN_eV": 0.01, "final-state_part_in_r²SCAN_eV": -2.52}], "in_r²SCAN": {"bader_charge_without_and_with_the_hole_e": [-0.73, -0.09], "species'_gain_of_bader_electrons_with_the_hole": 0.48, "correction_for_the_hole's_images_already_included_eV": -0.01}}, {"line": "Cl 2p3/2", "atom": "Cl3", "which_is": "Cl in SnCl4, bonded to Sn, and to Ni of the surface", "atoms_like_it_with_itself": 1, "bond_lengths_ang": {"Sn": [2.47], "surface Ni": [2.33]}, "height_over_the_clean_face's_outermost_heavy_atom_ang": 2.4, "binding_energy_eV": {"r²SCAN": 198.58, "RPBE": 198.56, "PBEsol": 198.58}, "shifts": [{"from": "free SnCl4's Cl bonded to Sn", "eV": {"r²SCAN": -2.97, "RPBE": -3.07, "PBEsol": -2.95}, "initial-state_part_in_r²SCAN_eV": -0.34, "final-state_part_in_r²SCAN_eV": -2.63}], "in_r²SCAN": {"bader_charge_without_and_with_the_hole_e": [-0.55, -0.01], "species'_gain_of_bader_electrons_with_the_hole": 0.59, "correction_for_the_hole's_images_already_included_eV": -0.01}}, {"line": "Cl 2p3/2", "atom": "Cl4", "which_is": "Cl in SnCl4, bonded to Sn", "atoms_like_it_with_itself": 1, "bond_lengths_ang": {"Sn": [2.35]}, "height_over_the_clean_face's_outermost_heavy_atom_ang": 4.6, "doubt": "The hole draws much of an electron from the slab, although it lies over 4 Å above the surface. That state may be weak in a spectrum, whose main line would then lie higher.", "binding_energy_eV": {"r²SCAN": 198.42, "RPBE": 198.39, "PBEsol": 198.36}, "shifts": [{"from": "free SnCl4's Cl bonded to Sn", "eV": {"r²SCAN": -3.14, "RPBE": -3.24, "PBEsol": -3.17}, "initial-state_part_in_r²SCAN_eV": -0.9, "final-state_part_in_r²SCAN_eV": -2.24}], "in_r²SCAN": {"bader_charge_without_and_with_the_hole_e": [-0.55, 0.03], "species'_gain_of_bader_electrons_with_the_hole": 0.64, "correction_for_the_hole's_images_already_included_eV": -0.13}}, {"line": "Ni 2p3/2", "atom": "Ni5", "which_is": "surface Ni bonded to 4 Si, and to Cl of the species", "atoms_like_it_with_itself": 1, "bond_lengths_ang": {"Si": [2.23, 2.29, 2.31, 2.36], "species Cl": [2.33]}, "height_over_the_clean_face's_outermost_heavy_atom_ang": 0.2, "binding_energy_eV": {"r²SCAN": 852.92, "RPBE": 852.88, "PBEsol": 852.88}, "shifts": [{"from": "the substrate's own line", "eV": {"r²SCAN": -0.82, "RPBE": -0.8, "PBEsol": -0.78}, "initial-state_part_in_r²SCAN_eV": -0.8, "final-state_part_in_r²SCAN_eV": -0.02}], "in_r²SCAN": {"bader_charge_without_and_with_the_hole_e": [-0.33, 0.04], "correction_for_the_hole's_images_already_included_eV": 0.0}}, {"line": "Si 2p3/2", "atom": "Si6", "which_is": "surface Si bonded to 4 Ni and Si, and to Cl of the species", "atoms_like_it_with_itself": 2, "bond_lengths_ang": {"Ni": [2.25, 2.35, 2.38, 2.41], "Si": [2.51], "species Cl": [2.2]}, "height_over_the_clean_face's_outermost_heavy_atom_ang": 0.1, "binding_energy_eV": {"r²SCAN": 99.91, "RPBE": 99.96, "PBEsol": 100.07}, "shifts": [{"from": "the substrate's own line", "eV": {"r²SCAN": 0.35, "RPBE": 0.29, "PBEsol": 0.31}, "initial-state_part_in_r²SCAN_eV": 0.28, "final-state_part_in_r²SCAN_eV": 0.07}], "in_r²SCAN": {"bader_charge_without_and_with_the_hole_e": [0.76, 0.0], "range_of_the_like_atoms'_initial-state_shifts_from_this_one_eV": [0.0, 0.05], "correction_for_the_hole's_images_already_included_eV": 0.0}}, {"line": "Si 2p3/2", "atom": "Si7", "which_is": "surface Si bonded to 4 Ni and Si, and to Sn of the species", "atoms_like_it_with_itself": 1, "bond_lengths_ang": {"Ni": [2.24, 2.36, 2.37, 2.38], "Si": [2.45], "species Sn": [2.74]}, "height_over_the_clean_face's_outermost_heavy_atom_ang": 0.0, "binding_energy_eV": {"r²SCAN": 99.45, "RPBE": 99.51, "PBEsol": 99.64}, "shifts": [{"from": "the substrate's own line", "eV": {"r²SCAN": -0.12, "RPBE": -0.16, "PBEsol": -0.12}, "initial-state_part_in_r²SCAN_eV": -0.03, "final-state_part_in_r²SCAN_eV": -0.09}], "in_r²SCAN": {"bader_charge_without_and_with_the_hole_e": [0.26, -0.51], "correction_for_the_hole's_images_already_included_eV": 0.0}}], "agreement_of_the_functionals": {"shifts_whose_sign_they_agree_on": 7, "shifts_whose_sign_they_disagree_on": 0, "their_mean_span": "0.08 eV, or 4% of the shifts' mean size"}, "clean_face's_top_atoms'_binding_energies_in_r²SCAN_eV": ["Si bonded to 4 Ni and Si, 0.0 Å deep: 98.99", "Ni bonded to 4 Si, 0.0 Å deep: 852.90", "Si bonded to 5 Ni, 0.0 Å deep: 99.49", "Ni bonded to 5 Si, 0.1 Å deep: 852.82", "Ni bonded to 6 Si, 1.4 Å deep: 853.49", "Si bonded to 6 Ni and Si, 1.7 Å deep: 99.35", "Ni bonded to 6 Si, 2.0 Å deep: 853.55"], "structure": {"about": "In Å, with z along the outward normal. The atoms with lines are numbered, and the rest of the species and the slab's nearest atoms follow.", "cell_ang": [[10.179, 0.0, 0.0], [0.0, 11.095, 0.0], [0.0, 0.0, 22.0]], "atoms": ["Sn1 0.00 0.00 0.00", "Cl2 -2.74 0.51 -0.20", "Cl3 0.06 2.47 0.13", "Cl4 0.01 -0.52 2.29", "Ni5 0.53 2.83 -2.13", "Si6 -2.89 1.28 -2.25", "Si7 -0.33 -1.44 -2.31", "Cl 2.73 0.46 -0.29", "Si 2.26 1.32 -2.27", "Si 1.46 3.71 -3.96", "Ni -2.01 -2.92 -2.29", "Ni -4.56 2.79 -2.33", "Si -0.91 1.90 -3.67", "Ni -4.43 0.23 -3.67", "Ni -1.88 -0.32 -3.70", "Si -0.22 5.05 -2.40", "Ni 0.56 -3.63 -2.44", "Ni 0.67 0.24 -3.67", "Ni -2.00 3.52 -2.45", "Si 1.59 -1.97 -3.73", "Ni 3.13 3.52 -2.47", "Si -1.04 -3.83 -4.03", "Si -3.58 3.73 -4.04", "Si -0.27 -0.85 -5.50", "Si -2.82 0.76 -5.51", "Ni 0.57 2.27 -5.55", "Si -3.45 -1.99 -3.74", "Si -5.41 -1.47 -2.39", "Si -6.04 1.86 -3.73", "Ni 3.20 -0.34 -3.76"]}, "run_times": ["the ground state of a slab in VASP, in PBEsol and then RPBE and then r²SCAN (85 atoms): 1,479 s on 16 vCPUs (AMD EPYC).", "a core hole of a slab in VASP, in PBEsol and then RPBE and then r²SCAN, 7 runs (85 atoms): 1,615 to 2,921 s each on 16 vCPUs (AMD EPYC, Intel Xeon)."]}